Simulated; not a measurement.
{"formula": "C16H15", "space_group": "P-1", "property": "band gap under pressure", "method": {"name": "r²SCAN+rVV10, from cells of slightly less and more volume with the shape and atoms relaxed, at 0 K", "program": "dft", "known_error": "In our tests of r²SCAN on nine mostly stiff crystals without moments, the gap's dE/d ln V was on average 1.0 eV from the measured one and its dE/dP 7 meV per GPa, though a soft crystal's error per GPa can be many times that."}, "notes": ["Its molecules, chains or layers are only weakly bound to one another, so the modulus, and any slope per GPa, is rough."], "caution": "The crystal's structure or ground state is in some doubt; see the notes after the results.", "values": {"gap_slope_with_pressure_meV_per_GPa": 90.5, "gap_slope_with_log_volume_eV": -1.02, "least_direct_gap_slope_with_log_volume_eV": -1.02, "hydrostatic_bulk_modulus_GPa": 11.3}, "structure": {"cell": {"a": 8.011, "b": 8.686, "c": 9.062, "alpha": 118.63, "beta": 92.65, "gamma": 101.54}, "sites": [["C", "2i", 0.0553, 0.4068, 0.1648], ["C", "2i", 0.0567, 0.8883, 0.1677], ["C", "2i", 0.0793, 0.2587, 0.8603], ["C", "2i", 0.0814, 0.7432, 0.8713], ["C", "2i", 0.1094, 0.5602, 0.3291], ["C", "2i", 0.1352, 0.8915, 0.035], ["C", "2i", 0.1366, 0.4073, 0.0288], ["C", "2i", 0.1559, 0.2681, 0.7267], ["C", "2i", 0.2426, 0.7081, 0.3618], ["C", "2i", 0.2699, 0.5594, 0.0602], ["C", "2i", 0.2821, 0.0481, 0.0701], ["C", "2i", 0.2884, 0.4154, 0.7563], ["C", "2i", 0.2978, 0.8674, 0.5389], ["C", "2i", 0.3197, 0.708, 0.2275], ["C", "2i", 0.343, 0.5601, 0.9218], ["C", "2i", 0.3639, 0.4237, 0.6112], ["H", "2i", 0.0446, 0.5625, 0.4325], ["H", "2i", 0.0992, 0.0033, 0.2962], ["H", "2i", 0.111, 0.1553, 0.5976], ["H", "2i", 0.1433, 0.7437, 0.7674], ["H", "2i", 0.1895, 0.8883, 0.6089], ["H", "2i", 0.2632, 0.176, 0.1699], ["H", "2i", 0.2913, 0.4862, 0.559], ["H", "2i", 0.2956, 0.0595, 0.9561], ["H", "2i", 0.3528, 0.9919, 0.5371], ["H", "2i", 0.3602, 0.2886, 0.5067], ["H", "2i", 0.3962, 0.8478, 0.6121], ["H", "2i", 0.4043, 0.0312, 0.1122], ["H", "2i", 0.4222, 0.8235, 0.2506], ["H", "2i", 0.4475, 0.675, 0.9466], ["H", "2i", 0.4979, 0.5037, 0.6521]], "relaxed_in": "r²SCAN+rVV10", "starting_structure": "a measured one from the Crystallography Open Database"}, "ground_state": {"method": "r²SCAN+rVV10", "program": "dft", "energy_above_hull_meV_per_atom": 110, "band_gap_eV": 1.15, "magnetic_order": "none"}, "notes_on_the_results": {"notes": ["With 2% less and more volume (steps of 0.02 in ln V), and the shape and atoms relaxed, the pressure changes by +0.25 and −0.20 GPa, which is a bulk modulus of 11.3 GPa. Each 1% of volume changes a by 0.24%, b by 0.48% and c by 0.28%, and the angles too.", "The r²SCAN+rVV10 gap changes by +22 meV when squeezed and by −19 meV when stretched, so dE/d ln V is −1.02 eV and dE/dP is 90.5 meV per GPa.", "The gap stays direct, so the least direct gap has nearly the same slope.", "The remaining notes are on the crystal's structure and ground state.", "The crystal's relaxation began in space group P1 with 62 atoms in the primitive cell, and ended within 0.03 Å of the higher symmetry of space group P-1.", "In our tests on crystals of molecules, so narrow a gap in r²SCAN+rVV10 was typically 25 to 40% narrower than HSE06's, which may itself be too narrow."]}, "run_times": {"this_property": ["r²SCAN+rVV10 relaxation in a fixed cell, 11 runs (62 atoms, 80 k-points): from 68 s (1 step) to 5.0 min (9 steps) on 16 vCPUs (Intel Xeon), summing to 31 min.", "r²SCAN+rVV10 single point with band energies, 3 runs (62 atoms, 3×3×3 k-mesh): from 36 s (bands at 61 k-points) to 54 s (bands at 52 k-points) on 16 vCPUs (Intel Xeon), summing to 2.4 min.", "Together these used 8.9 vCPU-hours."]}}